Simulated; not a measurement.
{"title": "The residual resistivity of amorphous Ir80B20", "composition, at.%": {"Ir": 80.0, "B": 20.0}, "series": ["The residual resistivity of amorphous Ir–B"], "method": "The Kubo–Greenwood formula, summed by our own script on the levels and velocities of plane-wave PAW DFT in VASP 6.6.1, in r²SCAN, PBEsol and LDA, all on structures that PBEsol relaxed at 520 eV on 2×2×2 k-points. Each method has one self-consistent run on each cell, on 8 other inequivalent k-points, at 400 eV, with a Gaussian smearing of 0.1 eV and the PBE PAW datasets B and Ir. The runs have no spin, and no moments were tried. A periodic cell conducts perfectly by itself, so each one's conductivity, as a mean over directions, was summed with an added scattering rate η of 0.1 to 0.5 eV (a Lorentzian's half width), and fitted to 1/(ρ + aη) + cη. The result is the cells' mean ρ, and the extrapolation is our own. The atoms are at rest, so it leaves out phonons, as well as grain boundaries, surfaces, spin–orbit coupling and localisation beyond the cell.", "structures found by": "Three glasses of 140 atoms in a cube were quenched on the learned potential PET-MAD-XS, which has no spin, with every mass set to 40 u. Each random packing was held at 4200 K for 4 ps, cooled to 1260 K at a fixed volume, in 20 ps, and then further at zero pressure. The learned potential PET-MAD relaxed its atoms, and PBEsol then relaxed those and its volume. That is a far faster quench than any real one, and a deposited film may be less dense, differently ordered, partly crystalline or of several phases.", "our tests": "We haven't tested the size of the glass's cell, or the speed of its quench.", "lab check": "This method missed its lab check on glasses. r²SCAN (or PBEsol, for one with moments) was off by a factor of 1.5 on average, where our limit for passing is 1.35, against the measured resistivities of 14 amorphous alloys of transition metals with Si, Al or N. It was too low for 12 of them, and sevenfold too low for the richest in Si. It also put two of Ti with Si in the wrong order, among three pairs that differ only in composition. All were of two elements, only one had N, and none had Cu, Ru, Rh, Ir, B, C, O or two transition metals.", "results": {"r²SCAN": {"the residual resistivity, in µΩ·cm": 107, "the same from each cell alone, µΩ·cm": [108, 106, 108], "the same from η of 0.2 to 0.6 eV, µΩ·cm": 107, "states at the Fermi level, per eV and atom": 0.82}, "PBEsol": {"the residual resistivity, in µΩ·cm": 105, "the same from each cell alone, µΩ·cm": [105, 103, 106], "the same from η of 0.2 to 0.6 eV, µΩ·cm": 104, "states at the Fermi level, per eV and atom": 0.88}, "LDA": {"the residual resistivity, in µΩ·cm": 104, "the same from each cell alone, µΩ·cm": [104, 102, 105], "the same from η of 0.2 to 0.6 eV, µΩ·cm": 103, "states at the Fermi level, per eV and atom": 0.88}}, "the methods' range, as % of their mean": 3, "the relaxed cells, in PBEsol": {"density, g/cm³": 19.7, "shortest and typical distance from an atom of the first element to the nearest of the second, Å": {"B–B": [1.83, 3.13], "B–Ir": [2.04, 2.1], "Ir–Ir": [2.52, 2.61]}}, "the first cell": {"vectors, Å": [[12.248, 0.0, 0.0], [0.0, 12.248, 0.0], [0.0, 0.0, 12.248]], "atoms, Å": [["B", 11.54, 10.92, 5.59], ["B", 0.48, 9.98, 0.89], ["B", 9.03, 7.29, 0.76], ["B", 7.99, 7.02, 7.75], ["B", 6.31, 4.85, 11.32], ["B", 2.33, 10.86, 5.5], ["B", 4.68, 6.29, 3.16], ["B", 6.63, 8.68, 2.56], ["B", 0.37, 9.71, 8.98], ["B", 3.58, 0.73, 4.59], ["B", 8.73, 5.2, 5.37], ["B", 12.13, 6.52, 8.47], ["B", 9.46, 3.48, 8.04], ["B", 11.89, 2.25, 10.53], ["B", 2.06, 4.74, 4.19], ["B", 4.27, 1.09, 0.23], ["B", 9.11, 8.55, 4.78], ["B", 2.12, 4.47, 10.07], ["B", 4.85, 2.1, 3.01], ["B", 10.35, 0.67, 1.05], ["B", 0.34, 12.06, 11.9], ["B", 11.48, 9.79, 2.48], ["B", 3.05, 7.82, 10.37], ["B", 5.29, 7.72, 6.23], ["B", 0.86, 1.15, 3.02], ["B", 1.98, 0.55, 7.48], ["B", 8.24, 0.05, 6.87], ["B", 9.16, 3.71, 0.4], ["Ir", 10.05, 10.34, 3.98], ["Ir", 9.08, 2.51, 4.62], ["Ir", 3.57, 2.34, 7.98], ["Ir", 10.01, 7.55, 6.45], ["Ir", 1.55, 7.95, 8.92], ["Ir", 7.96, 11.27, 8.7], ["Ir", 3.04, 6.8, 6.96], ["Ir", 11.53, 3.74, 9.05], ["Ir", 1.49, 0.64, 5.2], ["Ir", 0.48, 6.26, 0.89], ["Ir", 5.54, 3.71, 6.98], ["Ir", 7.85, 5.39, 0.46], ["Ir", 9.52, 0.54, 3.02], ["Ir", 10.56, 10.68, 8.91], ["Ir", 6.58, 8.98, 7.51], ["Ir", 9.06, 4.12, 10.05], ["Ir", 2.84, 6.47, 11.95], ["Ir", 11.28, 8.22, 9.87], ["Ir", 0.68, 11.62, 9.78], ["Ir", 4.95, 5.77, 5.34], ["Ir", 4.66, 11.31, 11.76], ["Ir", 4.22, 9.55, 6.12], ["Ir", 7.43, 2.81, 11.66], ["Ir", 1.06, 8.41, 11.74], ["Ir", 7.03, 4.1, 4.95], ["Ir", 10.47, 4.86, 6.42], ["Ir", 5.05, 6.58, 10.45], ["Ir", 12.09, 11.88, 1.75], ["Ir", 5.19, 4.26, 3.08], ["Ir", 7.42, 7.06, 5.67], ["Ir", 6.28, 3.78, 9.51], ["Ir", 7.13, 10.53, 0.0], ["Ir", 4.2, 8.54, 8.68], ["Ir", 6.69, 0.31, 10.73], ["Ir", 2.08, 10.34, 7.7], ["Ir", 10.34, 5.77, 1.63], ["Ir", 7.52, 0.29, 4.75], ["Ir", 5.37, 1.76, 5.21], ["Ir", 0.6, 10.6, 3.97], ["Ir", 0.31, 6.71, 6.41], ["Ir", 2.59, 10.27, 0.9], ["Ir", 9.92, 1.83, 11.61], ["Ir", 0.99, 2.37, 7.36], ["Ir", 0.55, 5.94, 10.47], ["Ir", 5.07, 11.43, 4.23], ["Ir", 2.76, 6.77, 4.27], ["Ir", 9.03, 8.93, 11.45], ["Ir", 3.89, 4.85, 8.63], ["Ir", 11.8, 9.35, 6.96], ["Ir", 2.58, 0.03, 2.75], ["Ir", 9.6, 10.8, 1.17], ["Ir", 10.83, 1.03, 9.22], ["Ir", 8.68, 8.59, 2.56], ["Ir", 5.4, 10.84, 9.13], ["Ir", 0.51, 4.02, 5.45], ["Ir", 10.68, 2.25, 6.89], ["Ir", 10.44, 2.76, 1.77], ["Ir", 7.35, 9.7, 4.85], ["Ir", 6.92, 7.91, 0.57], ["Ir", 6.23, 11.35, 6.66], ["Ir", 3.04, 2.67, 3.91], ["Ir", 3.05, 4.17, 6.15], ["Ir", 9.24, 10.11, 6.7], ["Ir", 3.64, 7.64, 1.91], ["Ir", 4.57, 1.85, 10.5], ["Ir", 9.21, 11.71, 10.91], ["Ir", 1.36, 4.9, 8.04], ["Ir", 3.16, 0.09, 9.18], ["Ir", 4.43, 8.67, 11.91], ["Ir", 2.79, 10.05, 10.42], ["Ir", 10.83, 4.3, 3.81], ["Ir", 7.93, 4.85, 7.45], ["Ir", 5.76, 6.43, 7.84], ["Ir", 5.25, 8.18, 4.07], ["Ir", 0.73, 3.29, 2.63], ["Ir", 3.09, 9.79, 3.61], ["Ir", 1.73, 8.76, 5.59], ["Ir", 7.39, 11.02, 2.62], ["Ir", 2.36, 0.35, 11.69], ["Ir", 2.79, 2.26, 1.3], ["Ir", 0.26, 1.85, 0.25], ["Ir", 10.0, 0.15, 5.63], ["Ir", 5.21, 5.66, 0.79], ["Ir", 1.73, 2.37, 10.01], ["Ir", 9.51, 6.55, 3.98], ["Ir", 5.39, 0.4, 1.87], ["Ir", 5.11, 9.96, 1.91], ["Ir", 0.38, 6.08, 3.46], ["Ir", 12.19, 12.12, 7.28], ["Ir", 8.84, 8.58, 8.87], ["Ir", 11.57, 1.83, 4.29], ["Ir", 11.39, 10.32, 11.51], ["Ir", 8.46, 4.29, 2.75], ["Ir", 6.55, 8.77, 10.3], ["Ir", 7.59, 6.32, 9.93], ["Ir", 5.89, 1.16, 8.33], ["Ir", 8.31, 1.72, 9.34], ["Ir", 6.88, 6.39, 2.77], ["Ir", 7.89, 0.66, 0.84], ["Ir", 3.8, 12.2, 6.54], ["Ir", 4.02, 4.24, 11.11], ["Ir", 11.62, 8.23, 4.43], ["Ir", 7.0, 2.19, 2.95], ["Ir", 11.19, 4.16, 11.77], ["Ir", 10.08, 6.15, 8.68], ["Ir", 1.12, 8.41, 2.33], ["Ir", 10.95, 8.36, 0.99], ["Ir", 1.59, 4.1, 12.19], ["Ir", 2.72, 5.04, 2.17], ["Ir", 9.97, 6.37, 11.28], ["Ir", 5.29, 2.91, 0.84], ["Ir", 7.8, 2.17, 6.8]]}, "run_times": ["melting and quenching, on the learned potential PET-MAD-XS, 3 runs (140 atoms): 834 to 856 s each on 4 vCPUs (Intel Xeon).", "relaxations with the learned potential PET-MAD, and not DFT, 3 runs (140 atoms): 35 to 48 s each on 4 vCPUs (Intel Xeon).", "PBEsol relaxation, in VASP, 4 runs (140 atoms): 693 to 4,628 s each on 32 vCPUs (AMD EPYC).", "r²SCAN single point with optical matrix elements, in VASP, 3 runs (140 atoms): 1,218 to 1,685 s each on 32 vCPUs (AMD EPYC, Intel Xeon).", "PBEsol single point with optical matrix elements, in VASP, 3 runs (140 atoms): 846 to 1,713 s each on 32 vCPUs (AMD EPYC, Intel Xeon).", "LDA single point with optical matrix elements, in VASP, 3 runs (140 atoms): 1,131 to 1,352 s each on 32 vCPUs (AMD EPYC, Intel Xeon)."]}